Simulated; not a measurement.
{"formula": "Ba3SrTi4O12", "space_group": "I4mm", "property": "band gap", "method": {"name": "HSE06, without phonons or spin–orbit coupling, but for the values that name the coupling", "program": "dft", "known_error": "In our tests on 25 oxides of early transition metals to which it gave 2 to 4 eV, HSE06 missed the measured gap, mostly an edge of absorption, by 0.4 eV on average, and was usually too wide."}, "notes": ["Whether the gap is direct is left open, since the calculated cell is nearly 4 copies of a smaller one, whose bands it folds together."], "structure": {"cell": {"a": 7.912, "c": 8.123}, "sites": [["Ba", "2a", 0, 0, 0], ["Ba", "4b", 0, 0.5, 0.0006], ["Sr", "2a", 0, 0, 0.5089], ["Ti", "8c", 0.2492, 0.2492, 0.2591], ["O", "8c", 0.2466, 0.2466, 0.4848], ["O", "8d", 0.2476, 0, 0.7399], ["O", "8d", 0.2492, 0, 0.2408]], "relaxed_in": "r²SCAN", "starting_structure": "an ordered model of a disordered alloy, made by putting other elements into a structure from the Materials Project or the Crystallography Open Database and relaxing it with the learned potential PET-OMat"}, "values": {"band_gap_eV": 3.32, "gap_type": null, "least_direct_gap_eV": null, "band_gap_with_spin_orbit_eV": 3.32}, "ground_state": {"method": "r²SCAN", "program": "dft", "energy_above_hull_meV_per_atom": 6, "band_gap_eV": 2.24, "magnetic_order": "none"}, "notes_on_the_results": {"notes": ["Spin–orbit coupling doesn't change the gap in r²SCAN on this structure, and so is taken not to change HSE06's."]}, "run_times": {"this_property": ["HSE06 single point (20 atoms, 32 k-points): 22 s on 16 vCPUs (AMD EPYC).", "r²SCAN+SOC single point with band energies (20 atoms, 32 k-points, with a search for the band edges over many further k-points): 48 s on 16 vCPUs (AMD EPYC).", "Together these used 19 vCPU-minutes.", "Of these, the runs added for a study of the band edges with spin–orbit coupling (methods run: r²SCAN+SOC) used 13 vCPU-minutes.", "A calculation may also rest on runs that weren't added for it."]}}